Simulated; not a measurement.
{"step": "Si3H8* → SiH3SiH2SiH2* + H*", "covered_by": "F*, 21 in the cell, or 15.4 a nm²", "face": "C54-TiSi₂(111)", "about": "Part of a network of reactions for the thermal atomic layer deposition of TiSi2 on itself. The slab was cut from the crystal at rev-vdW-DF2's lattice (a = 4.805, b = 8.267, c = 8.541 Å), and is 6.9 Å thick, with its lowest 42% of atoms held and Si outermost. In rev-vdW-DF2 it had the lowest surface energy of 26 endings of 9 low-index faces that aren't polar, each in its smallest cell, at chemical potentials midway between those of the film's equilibria with its two neighbouring solids. In rev-vdW-DF2's tests of this slab with Cl, CO and an adatom, a finer k-mesh than the energies' moved an energy of adsorption by up to 0.01 eV (1.1%), a wider cell (where the site was the same) by 0.006 eV (0.5%), and more held layers by 0.04 eV (3.5%), where the percentages are of those energies' mean size. The film is taken to be this form of the crystal, though it may grow in another, or be amorphous.", "method": "Plane-wave PAW DFT in our DFT code. rev-vdW-DF2 made the structures and vibrations, from starts that learned potentials proposed, and r²SCAN+rVV10, optB88-vdW and RPBE are single points on those structures. optB88-vdW is close kin to rev-vdW-DF2, so their agreement shows little. RPBE has no dispersion, so it binds large fragments too weakly, to the slab and to each other. A star marks what is adsorbed. Energies are electronic, with no zero-point energy unless they say so. PET-MAD ran with D3 dispersion. The slab is Ti24Si48, with its lowest 30 atoms held, in a cell of 1.36 nm² by 25 Å, with a dipole correction. Its k-mesh is 2×2 shifted for structures and 3×3 for energies, which are extrapolated from a Gaussian smearing of 0.2 eV. Each energy had a search for lower electronic states. rev-vdW-DF2's also tested for a magnet, and the other methods have spin only where it found one. In a bond or a structure the slab's atoms are marked (s) and the layer's (l), and z is from the slab's highest atom under the layer alone. Atoms count as bonded within 1.22 times the sum of their covalent radii plus 0.1 Å, and hollows of different stacking aren't told apart. Wavenumbers are with the slab held still, so by the reduced mass the stretch of a bond to one of its atoms is too low, by up to about half where that atom is much the lighter. The layer is held still too, so the stretch of a heavy atom's bond to one of its light atoms can be several times too low. The layer's copies are spectators, and whatever the equation names is added to them. Every structure has that same count, which stay whole on the slab but are arranged anew, and its energy is taken against the layer alone, as its own search arranged it, which needn't be the lowest way. What is added can squeeze the spectators into the rest of a small cell, which can cost more than on a wide face at this coverage. Only a metal atom that is added, bare or in a complex, may bond to spectators, and not if one of its ligands is their like. Any other bond to one counts as another species, and so as another step. Whether such a layer would form, or last at a process's temperature, isn't tested here. Each reactant and product is at its lowest found, in a cell of its own with the whole layer. But Si3H8* was sought by landing the free molecule, so a lower form may lie behind a barrier. A path may pass through such a form, and the values still count from the given one.", "the_layer_alone_in_rev-vdW-DF2": {"copies_by_their_bonds": {"F to 1 Si and 1 Ti": 11, "F to 1 Si": 9, "F to 2 Ti": 1}, "it_rebuilds_the_face": "It moves atoms of the slab by up to about 1.7 Å."}, "search": "The learned potential PET-MAD began 18 scans and 40 guesses with the bonds half made, tried tops in 112 further arrangements of the spectators, and refined the lowest. DFT tried 2 of its lowest paths, and a lower one may exist. Moves between sites, of the spectators too, are taken to be faster than the step.", "known_errors": ["Against 15 barriers of small molecules on Ru, Rh, Ir and NiAl, derived from measurements (three are those of functionals that match molecular beams, one of them RPBE), the mean absolute error was 0.41 eV (46% of the mean size) in rev-vdW-DF2, 0.50 (55%) in r²SCAN+rVV10, 0.35 (39%) in optB88-vdW and 0.16 (18%) in RPBE. On average rev-vdW-DF2 put the 7 from the gas 0.56 eV (77%) too low, the 5 splittings on the surface 0.29 eV (31%) too low and the 3 recombinations 0.28 eV (22%) too high. In rev-vdW-DF2, 29 differences between them of over 0.2 eV (0.87 on average) were 58% off, and 86% had the right sign. So rev-vdW-DF2 missed our pass mark (0.2 eV and 25%, with differences under 50% off and 85% right in sign). RPBE met it. Trends between faces are barely tested. No measured case had a halogen, a precursor or a large ligand, or was on Mo or a silicide.", "That check is of clean faces. Among spectators only two values were checked, water's binding among O on Ru and CO's barrier to burning among O on Rh (with 0.44 of a layer, against the measured 0.5), and the mean absolute error was 0.18 eV (20% of the mean size) in rev-vdW-DF2, 0.33 (37%) in r²SCAN+rVV10, 0.18 (21%) in optB88-vdW and 0.27 (30%) in RPBE. These are too few for a pass.", "A lower arrangement may exist. A fragment that is no step's reactant has seldom had such a start.", "Of 161 random states and tops on covered faces, a search twice as long from another seed found one lower by over 0.1 eV for 29 (18%), by 1.12 eV at most, and only a higher one for 25. It found one for 1 of the 2 that had none.", "In 14 random cases with no spin in the narrower cells, VASP's r²SCAN+rVV10 gave the saddles' heights over their two ends within 0.008 eV of this program's on average (1.0% of their mean size), and 0.04 eV at worst."], "outcome": "The top is a saddle that was converged on DFT's forces, with a negative curvature along its mode. DFT relaxations from its two sides gave the structures before and after it. Those could stop at 0.05 eV/Å, so either may be a shelf and no true minimum.", "top_above_the_reactants_eV": {"covered": {"rev-vdW-DF2": 1.43, "r²SCAN+rVV10": 1.47, "optB88-vdW": 1.49, "RPBE": 2.26, "range": "0.83 eV, 50% of their mean size (0.06 eV without RPBE)"}, "clean": {"rev-vdW-DF2": 0.17, "r²SCAN+rVV10": 0.17, "optB88-vdW": 0.28, "RPBE": 0.12}}, "top_above_the_free_molecule_eV": {"covered": {"rev-vdW-DF2": 1.12, "r²SCAN+rVV10": 1.15, "optB88-vdW": 1.02, "RPBE": 2.42, "range": "1.40 eV, 98% of their mean size (0.13 eV without RPBE)", "signs": "agree"}, "clean": {"rev-vdW-DF2": -0.63, "r²SCAN+rVV10": -0.65, "optB88-vdW": -0.43, "RPBE": 0.55}}, "top_above_the_products_eV": {"covered": {"r²SCAN+rVV10": 2.06, "optB88-vdW": 2.02, "RPBE": 2.59}, "clean": {"rev-vdW-DF2": 0.59, "r²SCAN+rVV10": 0.64, "optB88-vdW": 0.62}}, "reaction_energy_eV": {"covered": {"r²SCAN+rVV10": -0.59, "optB88-vdW": -0.54, "RPBE": -0.32, "signs": "agree"}, "clean": {"rev-vdW-DF2": -0.41, "r²SCAN+rVV10": -0.47, "optB88-vdW": -0.34, "RPBE": -0.32}}, "rise_of_the_top_from_the_clean_face_eV": {"rev-vdW-DF2": 1.75, "r²SCAN+rVV10": 1.8, "optB88-vdW": 1.45, "RPBE": 1.87, "range": "0.42 eV, 24% of their mean size (0.35 eV without RPBE)", "signs": "agree"}, "rates": {"about": "By transition-state theory, at kT/h over the highest in free energy of the top and the two sides, with no tunnelling, diffusion or count of equivalent paths. Where two fragments meet, a constant is per site, and is to be multiplied by both coverages. The adsorbate's atoms vibrate harmonically on a rigid slab, with imaginary modes and those under 50 cm⁻¹ raised to that, which understates the entropy of what is loosely bound. They leave out the layer's own vibrations and the entropy of its arrangements.", "°C": [200, 300, 400], "forward": {"rev-vdW-DF2_zero_point_change_to_the_top_eV": -0.06, "rev-vdW-DF2_prefactor_over_the_top_at_300_°C_per_s": "2.7e+11", "log10_rate_constant_per_s": {"rev-vdW-DF2": [-3.3, -0.7, 1.1], "r²SCAN+rVV10": [-3.7, -1.0, 0.8], "optB88-vdW": [-3.8, -1.2, 0.7], "RPBE": [-12.1, -8.0, -5.1], "range": [8.8, 7.3, 6.2], "range_without_RPBE": [0.5, 0.5, 0.4]}}, "backward": {"rev-vdW-DF2_zero_point_change_to_the_top_eV": -0.1, "rev-vdW-DF2_prefactor_over_the_top_at_300_°C_per_s": "3.5e+12", "log10_rate_constant_per_s": {"rev-vdW-DF2": [-6.6, -3.2, -0.8], "r²SCAN+rVV10": [-8.5, -4.8, -2.1], "optB88-vdW": [-8.0, -4.4, -1.8], "RPBE": [-14.0, -9.3, -6.0], "range": [7.4, 6.1, 5.2], "range_without_RPBE": [1.9, 1.6, 1.3]}}, "from_the_gas": {"about": "Of an ideal gas that is trapped at every collision, and then either leaves or takes this step, on 15 sites a nm². It assumes a free way to where the path begins, which may be a ready hole in the layer, so the real chance may be orders of magnitude lower.", "collisions_per_site_and_s_at_10_Pa": [8400.0, 7600.0, 7000.0], "log10_chance_per_collision_if_the_way_in_is_free": {"rev-vdW-DF2": [-17.0, -14.8, -13.2], "r²SCAN+rVV10": [-17.3, -15.1, -13.5], "optB88-vdW": [-16.0, -14.0, -12.5], "RPBE": [-30.8, -26.2, -22.9], "range": [14.8, 12.2, 10.4], "range_without_RPBE": [1.3, 1.1, 1.0]}}}, "in_rev-vdW-DF2": {"apart": {"Si3H8*": "it lies clear of the slab", "H*": "H to 1 Si", "SiH3SiH2SiH2*": "Si to 1 Si"}, "along_the_path": {"before": {"eV_against_the_top_on_the_structures_mesh": -1.42, "parting_Si8–H11_Å": 1.49, "bonded": "it lies clear of the slab"}, "top": {"eV_against_the_top_on_the_structures_mesh": 0.0, "parting_Si8–H11_Å": 1.93, "bonded": "H to 1 Si"}, "after": {"eV_against_the_top_on_the_structures_mesh": -0.41, "parting_Si8–H11_Å": 2.46, "bonded": "Si to 1 Si; H to 2 Si and 1 Ti"}}, "at_the_top": {"bonds_to_the_slab_Å": {"H11–Si(s)": [1.67]}, "own_bonds_Å": {"Si1–H2": 1.49, "Si1–H3": 1.49, "Si1–H4": 1.49, "Si1–Si5": 2.35, "Si5–H6": 1.5, "Si5–H7": 1.48, "Si5–Si8": 2.37, "Si8–H9": 1.49, "Si8–H10": 1.48}, "bader_charge_e": -0.07, "bader_charges_e": {"Si1": 2.08, "Si5": 1.36, "Si8": 1.36}, "work_function_eV": {"the_layer_alone": 6.24, "with_it": 5.56}, "wavenumbers_cm-1": "687i 43 54 85 99 114 156 173 182 303 367 414 439 485 491 602 626 659 700 750 839 883 912 921 929 1337 2103 2152 2161 2170 2201 2210 2213", "to_the_nearest_spectators_Å": ["H9–F(l) 2.50", "H7–F(l) 2.64", "H4–F(l) 2.71"], "structure_Å": "Si1 0.00 0.00 3.35; H2 1.44 -0.17 3.71; H3 -0.77 0.38 4.57; H4 -0.16 1.05 2.31; Si5 -0.85 -2.06 2.62; H6 -0.85 -3.04 3.77; H7 -2.22 -1.99 2.07; Si8 0.69 -3.24 1.26; H9 0.63 -4.72 1.48; H10 2.07 -2.77 1.54; H11 1.31 -3.76 -0.49; Si(s) 0.63 -3.02 -1.83; F(l) 1.06 -6.41 -0.31; F(l) -3.43 -0.22 0.53; F(l) -1.25 2.94 0.70"}}, "notes": ["Si3H8* is bound differently on the clean face (Si to 1 Si and 1 Ti; H to 1 Si and 1 Ti; H to 1 Ti), so the two faces' values are of unlike states.", "The two faces' tops are bound in unlike ways, so their difference includes a change of path.", "In RPBE the reactant lies above the free molecule at this structure, so barriers and rates from that state mean little there."], "doubts": ["Some of these results are doubtful; see the notes after them."], "notes_on_the_results": {"doubts": ["Si3H8*, with the layer, moves an atom of the slab by about 2.11 Å, so it doesn't simply lie on the face as that was cut.", "In rev-vdW-DF2 3 of 5 starts of Si3H8* didn't stay as they were. The lowest of those moved an atom of the surface by 2.7 Å, 0.34 eV below the given state, which may be short-lived.", "On PET-MAD 36 of 112 starts of Si3H8* broke up, so it may split where it reaches the slab, as most of those starts put it in a ready hole in the layer. Its state is only the lowest that stayed whole.", "In rev-vdW-DF2 2 of 5 starts of Si3H8* on the clean face didn't stay as they were. The lowest of those became SiH3SiHSiH3* + H*, 0.03 eV above the given state, which may be short-lived.", "On PET-MAD 20 of 112 starts of Si3H8* on the clean face broke up, so it may split as it lands. Its state is only the lowest that stayed whole.", "H*, with the layer, moves an atom of the slab by about 2.27 Å, so it doesn't simply lie on the face as that was cut.", "In rev-vdW-DF2 1 of 5 starts of H* didn't stay as they were. The lowest of those moved an atom of the surface by 2.5 Å, 0.01 eV below the given state, which may be short-lived.", "SiH3SiH2SiH2*, with the layer, moves an atom of the slab by about 1.82 Å, so it doesn't simply lie on the face as that was cut.", "The top, with the layer, moves an atom of the slab by about 2.0 Å, so it doesn't simply lie on the face as that was cut.", "The top is taken against the reactant's rearranged layer too."]}, "run_times": ["a search for a fragment's layers with the learned potential PET-MAD (102 atoms): 4,499 s on 16 vCPUs (AMD EPYC).", "anneals by molecular dynamics, and relaxations with a learned potential, and not DFT (93 atoms): 82 s on one shared H100.", "relaxations with a learned potential, and not DFT (93 atoms): 4 s on one shared H100.", "rev-vdW-DF2 relaxation of a slab in our DFT code, 5 runs (93 atoms): 66 to 83 s each on 16 vCPUs (AMD EPYC).", "rev-vdW-DF2 single point on a slab in our DFT code, with a search for lower electronic states, 6 runs (93 to 104 atoms): 21 to 285 s each on 16 vCPUs (AMD EPYC, Intel Xeon).", "a search for a fragment's poses with the learned potential PET-MAD (83 atoms): 1,193 s on 16 vCPUs (AMD EPYC).", "a search for a step's saddles with the learned potential PET-MAD, 2 runs (83 to 104 atoms): 740 to 2,275 s each on 16 vCPUs (AMD EPYC).", "a search for a fragment's poses among spectators with the learned potential PET-MAD (104 atoms): 3,231 s on 16 vCPUs (Intel Xeon).", "rev-vdW-DF2 search for a saddle and its ends in our DFT code, with the learned potential PET-MAD choosing the steps (104 atoms): 933 s on 16 vCPUs (Intel Xeon).", "r²SCAN+rVV10 single point on a slab in our DFT code, with a search for lower electronic states, 3 runs (93 to 104 atoms): 175 to 376 s each on 16 vCPUs (AMD EPYC, Intel Xeon).", "optB88-vdW single point on a slab in our DFT code, with a search for lower electronic states, 3 runs (93 to 104 atoms): 43 to 60 s each on 16 vCPUs (AMD EPYC).", "RPBE single point on a slab in our DFT code, with a search for lower electronic states, 3 runs (93 to 104 atoms): 34 to 82 s each on 16 vCPUs (AMD EPYC, Intel Xeon).", "rev-vdW-DF2 force constants of an adsorbate by finite differences in our DFT code, 2 runs (104 atoms): 1,080 to 1,215 s each on 16 vCPUs (Intel Xeon)."]}